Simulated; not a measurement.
{"molecule": "TaHCl3", "what": "The cross section and rate for the ionisation of trichlorohydridotantalum by electrons, with its polarisability, in the gas", "formula": "HCl3Ta", "about": "Each species is calculated as one molecule in vacuum, in its lowest form found. Molecules are chosen to fill series, and some have never been made.", "series": ["The ions of MHCl3, in the gas", "The ions of TaCl3X, in the gas", "The ions of TaHₙCl3, in the gas", "The ions of TaH₄₋ₙClₙ, in the gas", "The ions of TaHClₙ, in the gas"], "method": {"structure": "The lowest form found of the neutral, a doublet, from starts that the learned potential OrbMol-v2 proposed. It was relaxed in ωB97X-D3(BJ), in PySCF.", "cross_section": "The binary-encounter-Bethe (BEB) model of Kim and Rudd (Phys. Rev. A 50, 3954), a formula with no fitted constant, on the binding and kinetic energies of Hartree–Fock orbitals from PySCF 2.15.1. Those are in def2-TZVP. The level with the largest share (95%) of the orbital that ωB97X-D3(BJ)'s ion lacks is moved to ωB97M-V's vertical ionisation energy, as is any that lies above that, and the others keep Hartree–Fock's energies, which are often too deep. The rates depend strongly on those levels, so they're rougher than the peak. It's the total over all the ions that a collision gives, but leaves out excitation followed by autoionisation. Orbitals of like energies are listed together. Atoms beyond Ne have that basis uncontracted, and SBKJC core potentials, after Huo and Kim (Chem. Phys. Lett. 319, 576). Ionisation from those cores is left out.", "on_G₀W₀'s_levels": "The same sum, on ωB97X-D3(BJ)'s orbitals in that basis, with their binding energies from PySCF's G₀W₀ (density-fitted, by analytic continuation), and with no level moved. Each estimates a band of the photoelectron spectrum, without spin–orbit coupling, though beyond about 20 eV a real band often breaks up into satellites. Levels that DFT puts deeper than 40 eV only keep DFT's energies, and are marked so. A level's make-up is Löwdin's, in the free atoms' orbitals. Each spin has levels of its own, which only roughly stand for the ion's multiplets.", "dipole_and_polarisability": "ωB97M-V without its VV10 term, in PySCF, with all electrons in x2c-TZVPPall and diffuse functions. The polarisability is the electronic part alone, from the dipole in small static fields."}, "checks_against_measurements": ["On 1 measured peak cross section of a transition metal's compound, BEB on Hartree–Fock's levels is off by 0.30 Å² (2.0%), but that is too few to judge. BEB on G₀W₀'s levels is off by 9.7%.", "The rates, and the cross sections away from the peak, aren't checked.", "On 23 measured first photoelectron bands of transition metals' compounds (mostly closed shells), G₀W₀ is off by a mean of 0.25 eV (2.6%) and at most 0.7 eV, which passes the limit of 5% that was set beforehand. Their deeper levels aren't checked.", "On 16 measured polarisabilities (of hydrides, halides, three metallocenes and OsO4), ωB97M-V is off by a mean of 0.31 Å³ (3.6%), which passes the limit of 6% that was set beforehand, as do its trends. It had no case like this one, so this counts as unchecked."], "vertical_ionisation_energy_eV": {"ωB97M-V": 7.84, "PBE0-D3(BJ)": 7.75, "r²SCAN-D4": 7.64, "B2GP-PLYP-D3(BJ)": 7.62, "CCSD(T)": 7.67}, "Hartree–Fock_orbitals_[binding_eV,kinetic_eV,electrons]": [[9.6, 40.5, 1, "moved to the ionisation energy"], [12.9, 22.9, 4], [13.6, 22.5, 5], [13.7, 22.4, 2], [14.1, 22.3, 2], [14.7, 25.7, 4], [14.9, 25.9, 1], [15.7, 24.0, 2], [29.7, 16.2, 4], [30.2, 15.0, 2], [50.4, 46.7, 2], [51.9, 46.2, 3], [52.8, 45.9, 1], [90.4, 35.9, 2]], "BEB_cross_section_Å²": {"8 eV": 0.0154, "10 eV": 0.222, "12 eV": 0.414, "15 eV": 1.46, "20 eV": 4.98, "30 eV": 9.4, "50 eV": 12.8, "70 eV": 13.5, "100 eV": 13.0, "200 eV": 10.1, "500 eV": 5.87, "1000 eV": 3.53}, "its_peak": {"eV": 71, "Å²": 13.5}, "BEB_rate_coefficient_for_Maxwellian_electrons_m³_per_s": {"kT = 2 eV": {"value": 3.3e-16, "with_the_methods'_highest_and_lowest_ionisation_energies": [3.3e-16, 3.7e-16]}, "kT = 3 eV": {"value": 2.5e-15, "with_the_methods'_highest_and_lowest_ionisation_energies": [2.5e-15, 2.7e-15]}, "kT = 5 eV": {"value": 1.7e-14, "with_the_methods'_highest_and_lowest_ionisation_energies": [1.7e-14, 1.8e-14]}, "kT = 10 eV": {"value": 9.3e-14, "with_the_methods'_highest_and_lowest_ionisation_energies": [9.3e-14, 9.4e-14]}}, "on_G₀W₀'s_levels": {"G₀W₀_levels_[binding_eV,kinetic_eV,electrons,make-up]": [[7.7, 40.1, 1, "71% Ta 5d, 24% Cl 3p"], [12.0, 22.3, 2, "40% H 1s, 30% Cl 3p"], [12.1, 24.1, 2, "99% Cl 3p"], [12.6, 23.0, 2, "72% Cl 3p"], [12.8, 22.9, 5, "94% Cl 3p"], [13.2, 23.3, 3, "81% Cl 3p"], [13.7, 26.1, 4, "76% Cl 3p"], [14.6, 24.2, 2, "78% Cl 3p"], [25.0, 16.2, 4, "92% Cl 3s"], [25.4, 15.1, 2, "84% Cl 3s"], [46.0, 46.5, 2, "98% Ta 5p", "DFT's"], [46.9, 46.1, 4, "98% Ta 5p", "DFT's"], [81.0, 36.5, 2, "98% Ta 5s", "DFT's"]], "BEB_cross_section_Å²": {"8 eV": 0.0359, "10 eV": 0.256, "12 eV": 0.464, "15 eV": 2.39, "20 eV": 6.36, "30 eV": 11.3, "50 eV": 14.8, "70 eV": 15.3, "100 eV": 14.6, "200 eV": 11.3, "500 eV": 6.47, "1000 eV": 3.88}, "its_peak": {"eV": 68, "Å²": 15.4}, "BEB_rate_coefficient_for_Maxwellian_electrons_m³_per_s": {"kT = 2 eV": 4.5e-16, "kT = 3 eV": 3.4e-15, "kT = 5 eV": 2.2e-14, "kT = 10 eV": 1.1e-13}, "agreement": "Its first level, at 7.65 eV, is 2% below ωB97M-V's vertical ionisation energy without its spin–orbit shift. Its peak is 14% above that on Hartree–Fock's levels, and its rate at kT = 3 eV is 35% above theirs."}, "in_ωB97M-V": {"dipole_moment_D": 0.72, "mean_polarisability_Å³": 13.0}, "atoms_in_ωB97X-D3(BJ)_Å": "Ta 0.000 0.000 0.000; H -0.021 1.519 -0.852; Cl -1.484 0.549 1.628; Cl 2.253 -0.233 0.148; Cl -0.847 -1.730 -1.227", "run_times": ["ωB97X-D3(BJ) relaxations of a neutral species, with its vibrations, and its single points in four functionals and with spin–orbit coupling, and its ions at that structure, its Hartree–Fock orbitals and its dipole in small fields, in PySCF (5 atoms): 789 s on 4 vCPUs (AMD EPYC).", "ωB97X-D3(BJ) single points of a neutral and its cation, with the neutral's Hartree–Fock orbitals and G0W0 levels, in PySCF (5 atoms): 94 s on 4 vCPUs (AMD EPYC)."]}